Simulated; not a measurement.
{"formula": "CrMnFe2N", "space_group": "P4/mmm", "property": "relaxed structure and formation energy", "method": {"name": "r²SCAN", "program": "dft", "known_error": "On magnetic metals in our tests, it missed measured formation enthalpies by 0.08 eV per atom and volumes by 2% on average. Its competing phases and elements may have used any of our builds. Put on one zero, their energies agreed within 0.13 meV per atom in nine of ten, but about one magnetic run in fifty ended in another state."}, "notes": ["A learned potential took the relaxation's first steps, and DFT finished it. No distortion of lower symmetry was looked for, except any that an order of spins or orbitals brings, so the crystal may be unstable against one.", "The hull is built from a list of measured and predicted phases of these elements, in the same method. Most of those were relaxed by a learned potential and then loosely by DFT, which in a few left the potential's cell as it was.", "In our tests the cohesive energies of 22 transition metals missed by 0.4 eV per atom on average, and a compound carries its elements' errors in proportion.", "The states at the Fermi level are averaged over about 0.1 eV.", "Our list of phases has no other structure of this formula, so none was compared.", "r²SCAN can give a metal moments that are too large, or that the real one lacks, and can choose the wrong order.", "r²SCAN puts the magnetic metals Cr, Fe and Co too low in energy beside many of their compounds, so this crystal's energy above the hull may be too high."], "values": {"formation_energy_eV_per_atom": -0.138, "energy_above_hull_meV_per_atom": 206, "cohesive_energy_eV_per_atom": 4.31, "band_gap_eV": 0.0, "states_at_fermi_level_per_eV_per_atom": 0.95, "unenhanced_sommerfeld_coefficient_mJ_per_K2_per_mol_of_atoms": 2.24, "density_g_per_cm3": 6.72, "volume_Å3_per_atom": 11.5, "magnetic_order": "ferrimagnetic", "kind_of_order_is_decided_in_this_method": true, "net_moment_μB_per_formula_unit": 5.33, "dimensions_of_bonding": 3, "is_polar": false, "nearest_neighbours_Å": {"Fe–N": 1.91, "Cr–N": 1.97, "Cr–Mn": 2.7}, "neighbours": {"Cr": "2 N at 1.97 Å (180° apart), 4 Mn at 2.70 Å and 8 Fe at 2.74 Å", "Mn": "4 Cr at 2.70 Å and 8 Fe at 2.74 Å [cuboctahedron]", "Fe": "2 N at 1.91 Å (180° apart), 4 Fe at 2.70 Å, 4 Cr at 2.74 Å and 4 Mn at 2.74 Å", "N": "4 Fe at 1.91 Å and 2 Cr at 1.97 Å [NFe₄Cr₂ octahedron]"}, "shortest_distances_of_other_pairs_Å": {"Cr–Cr": 3.82, "Mn–Mn": 3.82}, "lowest_mixture_of_other_formulas": [{"formula": "CrN", "space_group": "Fm-3m", "share_of_atoms": 0.4, "formation_energy_eV_per_atom": -0.862, "structure_is_from": "the Materials Project"}, {"formula": "Fe", "share_of_atoms": 0.4}, {"formula": "Mn", "share_of_atoms": 0.2}], "energy_above_that_mixture_meV_per_atom": 206}, "structure": {"cell": {"a": 3.821, "c": 3.939}, "sites": [["Cr", "1a", 0, 0, 0], ["Mn", "1c", 0.5, 0.5, 0], ["Fe", "2e", 0, 0.5, 0.5], ["N", "1b", 0, 0, 0.5]], "relaxed_in": "r²SCAN", "before_relaxation": {"source": "a calculated one from the Alexandria database", "space_group": "P4/mmm", "cell": {"a": 3.73, "c": 3.828}, "sites": [["Cr", "1a", 0, 0, 0], ["Mn", "1c", 0.5, 0.5, 0], ["Fe", "2e", 0, 0.5, 0.5], ["N", "1b", 0, 0, 0.5]]}}, "notes_on_the_results": {"notes": ["The formation energy is relative to antiferromagnetic bcc Cr, antiferromagnetic δ-Mn (lower in r²SCAN than its usual form), ferromagnetic bcc Fe and N₂ molecules."]}, "run_times": {"relaxation_and_ground_state": ["The learned potential PET-OMat, first guess at the structure, which DFT may not use (5 atoms): 18 s on 4 vCPUs (AMD EPYC).", "r²SCAN single point, 19 runs (spin-polarised): from 10 s (5 atoms, 490 k-points, light settings) to 60 s (10 atoms, 784 k-points) on 4 vCPUs (Intel Xeon), summing to 6.2 min.", "r²SCAN single point, 2 runs (10 atoms, spin-polarised, light settings): 7 s (245 k-points) and 8 s (300 k-points) on 16 vCPUs.", "r²SCAN relaxation, with its SCF unconverged (5 atoms, 686 k-points, spin-polarised): 1.9 min on 4 vCPUs (Intel Xeon).", "r²SCAN relaxation (5 atoms, 686 k-points, spin-polarised, 12 steps): 3.5 min on 16 vCPUs (Intel Xeon).", "r²SCAN single point (5 atoms, 490 k-points, spin-polarised, light settings): 41 s on 4 vCPUs (Intel Xeon).", "r²SCAN relaxation, 4 runs (spin-polarised): from 8 s (5 atoms, 1,568 k-points, 5 steps) to 72 s (10 atoms, 320 k-points, 9 steps) on 16 vCPUs, summing to 1.9 min.", "r²SCAN single point with band energies (5 atoms, 1,568 k-points, bands at 333 k-points, spin-polarised): 18 s on 16 vCPUs (Intel Xeon).", "Together these used 2.2 vCPU-hours."]}}